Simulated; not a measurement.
{"material": "amorphous SiO₂/largely crystalline HfO₂ with an oxide layer of 50% In and 50% Nd", "family": "dipole layers between amorphous silica and largely crystalline hafnia", "design": {"dopant": "Nd", "codopant": "In", "share": 50}, "added_cations_1e14_per_cm2": {"In": 3.63, "Nd": 3.63}, "method": "Learned potentials made this structure. NEP89 quenched the two films, and PET-MAD relaxed them, and then, with every mass set to 25 u, melted the middle of the stack at 5000 K, held it at 3200 K for 4.5 ps, cooled it to 1400 K in 9 ps and then to 100 K, and relaxed it. r²SCAN in our DFT code at 500 eV (PAW, Γ point, dipole correction) then relaxed it for up to 12 steps, towards 0.12 eV/Å. Atoms tagged 0 stayed where the potentials put them, and those tagged 2 moved as one body. The undoped stacks' and crystalline oxides' values were calculated beforehand in our DFT code, with the same PAW files. A threshold shift is the vacuum step of a blank, which is the same stack with a layer of HfO₂, less this stack's. The learned potential is poor for open 4f shells, so it melted La in place of Nd, and only the DFT relaxation tells the two apart. There Nd is trivalent, with its 4f electrons held in the core, so their levels are left out of the gap.", "check_against_measurements": "This method missed its check: for six elements, differences between mean shifts were 0.32 V off, where 0.25 was allowed and predicting no change gives 0.44. That supports a large change's direction, and not its size. The other quantities are unchecked. No measured shift was compared for In. No measured shift was compared for Nd.", "limits": "There is no silicon channel, gate metal or fixed charge, and the layer was put at the interface by hand. The potentials have no explicit long-range electrostatics. PET-MAD's energies favour large dipoles more than r²SCAN's do, so it probably exaggerates differences between layers. The slab's free faces can set its gap. The melt's height is fixed by an assumed volume for each oxide, which the added thickness mostly repeats.", "note": "This is one small glass. Its step scatters from glass to glass by 0.6 to 1.2 V, depending on the layer, so only the mean of many is a prediction. A state's shares are as our DFT code divides it among the atoms, and another division would give other shares.", "caution": "Some of these results are doubtful; see the notes after them.", "zero_of_the_shifts": "The blank only adds HfO₂ to HfO₂, which should shift nothing, yet its vacuum step lies 0.26 ± 0.05 V from that of the stack with no layer, for an unknown cause. So the zero of these shifts is unsure by about that much, and those from the blank were mostly more negative than the measured ones.", "threshold_shift_of_all_cells_V": {"mean": -0.443, "standard_error": 0.072, "cells": 127, "mean_from_the_stack_with_no_layer": -0.181}, "r2SCAN": {"vacuum_step_hafnia_less_silica_eV": -0.887, "slab_gap_eV": 3.837, "highest_filled_state_shares": {"O": 0.93, "Si": 0.01, "Hf": 0.01, "In": 0.0, "Nd": 0.05}, "lowest_empty_state_shares": {"O": 0.59, "Si": 0.05, "Hf": 0.06, "In": 0.27, "Nd": 0.03}, "threshold_shift_V": 0.153, "largest_force_left_eV_per_angstrom": 0.086, "dopants": {"In": {"effective_coordination_number": 4.62, "oxygen_bond_angstrom": 2.117, "share_of_its_oxygens_on_Si": 0.56, "share_of_its_oxygens_on_Hf": 0.56}, "Nd": {"effective_coordination_number": 5.86, "oxygen_bond_angstrom": 2.418, "share_of_its_oxygens_on_Si": 0.53, "share_of_its_oxygens_on_Hf": 0.53}}, "Si_O_Si_bridges": 40, "oxygens_on_one_Si": 16, "O_O_bonds": 0}, "structure_from_the_learned_potentials": {"cell_angstrom": [10.5, 10.5, 29.0], "elements": "O O Si O O O O O O O Si O O O Si Si O O Si Si O O Si Si O O Si O Si Si O Si Si Si Si Si O Si Si O Si O Si O O O O O Si O O O O O O Si O O O O O O O Si O O Si O O O O O O Hf Hf Hf O O O Hf O O O O O Hf O O O Hf Hf Hf O O O Hf O O O O O Hf O O O O O O O Hf O O O O Hf O Hf O O Hf Hf O O O Hf O O O O O Hf O Hf Hf Hf Hf O Hf O O O Hf O Hf O In Nd O O O O Nd O Nd O O O In Nd O O In In O", "tags": "10100010110100101111011010000011100011111111101011110000100000100001011122112221211122111112122221211212212122121111121221112222222111121112222111111111111111111111", "positions_angstrom": [[8.67, 9.067, 10.018], [10.096, 2.97, 6.106], [0.918, 9.493, 11.104], [10.276, 7.886, 8.229], [8.275, 9.634, 7.586], [0.673, 5.413, 7.348], [7.529, 3.054, 9.929], [6.567, 9.819, 5.441], [1.405, 6.261, 9.737], [2.469, 9.65, 11.573], [7.968, 6.648, 6.455], [6.157, 6.754, 12.928], [10.433, 0.871, 7.651], [6.603, 4.826, 8.447], [9.458, 4.976, 11.692], [10.237, 1.318, 6.096], [4.319, 4.557, 12.919], [2.507, 8.301, 15.72], [7.906, 10.14, 15.094], [1.401, 6.642, 11.31], [8.426, 7.992, 5.599], [4.19, 0.501, 10.225], [5.865, 5.148, 12.821], [3.906, 7.888, 8.005], [2.699, 6.785, 12.263], [9.047, 0.356, 5.472], [1.273, 0.52, 8.482], [5.052, 3.951, 6.626], [8.095, 9.594, 5.973], [8.754, 8.41, 8.538], [6.187, 4.753, 11.265], [3.88, 9.514, 10.731], [3.463, 1.902, 9.863], [2.573, 0.771, 5.942], [4.541, 2.48, 7.076], [5.128, 10.182, 6.106], [4.22, 3.72, 15.798], [3.032, 9.796, 15.215], [8.827, 10.499, 10.829], [6.526, 4.69, 14.24], [7.146, 4.627, 9.971], [5.032, 9.113, 11.779], [3.742, 3.026, 12.698], [3.545, 2.886, 11.098], [0.507, 5.466, 11.995], [2.347, 10.496, 7.377], [1.607, 10.357, 14.639], [4.578, 6.407, 7.856], [9.116, 2.804, 9.841], [9.727, 3.389, 11.278], [8.528, 5.471, 10.404], [9.303, 1.212, 9.836], [7.896, 7.128, 8.024], [5.435, 1.147, 6.788], [3.135, 2.264, 6.28], [9.962, 4.317, 7.068], [7.543, 0.38, 11.632], [4.354, 2.448, 8.683], [2.32, 7.533, 7.766], [6.473, 6.124, 6.098], [8.878, 5.3, 6.345], [1.109, 0.936, 5.261], [3.936, 8.459, 9.523], [0.96, 6.769, 8.242], [9.624, 3.639, 8.515], [4.681, 8.892, 6.991], [5.628, 5.337, 7.249], [1.922, 1.728, 9.355], [3.78, 10.468, 5.182], [10.227, 10.383, 11.776], [4.744, 1.911, 13.309], [0.982, 9.828, 9.521], [5.381, 5.442, 21.807], [6.636, 1.94, 23.389], [8.095, 3.538, 18.39], [5.358, 2.16, 19.718], [8.104, 5.444, 21.994], [5.382, 1.94, 21.806], [5.344, 0.191, 23.763], [2.738, 7.312, 17.644], [5.342, 7.197, 23.763], [9.532, 0.136, 20.02], [4.298, 9.592, 14.216], [6.803, 3.857, 16.878], [0.089, 3.692, 23.755], [9.22, 7.192, 22.282], [7.05, 9.675, 19.42], [1.416, 6.995, 19.227], [6.609, 3.949, 19.679], [8.081, 6.836, 14.388], [8.253, 0.157, 18.293], [6.638, 8.939, 23.389], [6.876, 1.701, 18.467], [2.856, 1.943, 22.003], [5.384, 8.937, 21.805], [9.218, 3.692, 22.281], [0.09, 0.192, 23.756], [9.878, 7.3, 15.065], [8.106, 8.941, 21.995], [4.127, 3.753, 20.159], [4.1, 8.885, 18.163], [3.968, 7.195, 22.293], [6.52, 7.022, 19.216], [7.785, 7.19, 23.812], [2.53, 3.692, 23.815], [1.504, 1.566, 17.96], [5.342, 3.694, 23.764], [1.261, 3.811, 19.418], [7.783, 3.692, 23.807], [1.381, 8.941, 23.388], [9.495, 7.252, 20.134], [0.088, 7.192, 23.756], [3.531, 0.338, 16.343], [2.277, 3.046, 13.348], [5.219, 5.488, 19.667], [4.174, 1.934, 18.151], [0.35, 1.887, 19.595], [0.132, 5.436, 21.799], [7.246, 10.164, 16.589], [1.382, 5.44, 23.387], [6.637, 5.442, 23.388], [9.203, 5.306, 18.185], [4.387, 0.219, 20.089], [9.366, 3.625, 20.176], [9.219, 0.193, 22.283], [2.854, 8.945, 22.003], [2.529, 0.193, 23.818], [2.854, 5.444, 22.001], [0.128, 1.94, 21.801], [7.785, 0.191, 23.81], [3.97, 0.193, 22.294], [9.384, 1.957, 18.112], [5.51, 5.26, 15.988], [0.322, 8.895, 19.592], [5.375, 8.76, 19.703], [3.97, 3.695, 22.292], [0.91, 3.481, 15.527], [2.955, 0.195, 18.407], [4.139, 7.138, 20.234], [0.131, 8.937, 21.801], [8.102, 1.941, 21.994], [1.383, 1.942, 23.387], [2.528, 7.192, 23.816], [0.093, 5.422, 19.697], [9.433, 8.862, 17.906], [5.888, 0.255, 12.793], [5.549, 1.823, 16.033], [4.364, 5.774, 17.819], [4.212, 6.408, 14.942], [1.856, 5.851, 16.693], [7.1, 0.872, 14.386], [0.445, 1.841, 14.24], [0.494, 7.981, 11.406], [2.448, 3.615, 17.395], [7.22, 6.614, 16.204], [7.628, 8.797, 14.227], [8.742, 5.415, 13.048], [4.354, 7.719, 13.309], [2.064, 5.302, 14.422], [1.57, 0.067, 19.966], [9.492, 10.493, 15.292], [0.319, 8.94, 15.905], [8.204, 7.153, 18.054], [1.482, 9.134, 17.826]]}, "structure_after_r2SCAN": {"cell_angstrom": [10.5, 10.5, 29.0], "elements": "O O Si O O O O O O O Si O O O Si Si O O Si Si O O Si Si O O Si O Si Si O Si Si Si Si Si O Si Si O Si O Si O O O O O Si O O O O O O Si O O O O O O O Si O O Si O O O O O O Hf Hf Hf O O O Hf O O O O O Hf O O O Hf Hf Hf O O O Hf O O O O O Hf O O O O O O O Hf O O O O Hf O Hf O O Hf Hf O O O Hf O O O O O Hf O Hf Hf Hf Hf O Hf O O O Hf O Hf O In Nd O O O O Nd O Nd O O O In Nd O O In In O", "tags": "10100010110100101111011010000011100011111111101011110000100000100001011122112221211122111112122221211212212122121111121221112222222111121112222111111111111111111111", "positions_angstrom": [[8.63, 9.066, 10.017], [10.096, 2.97, 6.106], [0.881, 9.465, 11.087], [10.276, 7.886, 8.229], [8.275, 9.634, 7.586], [0.673, 5.413, 7.348], [7.454, 2.975, 9.842], [6.567, 9.819, 5.441], [1.319, 6.229, 9.745], [2.429, 9.579, 11.556], [7.968, 6.648, 6.455], [5.804, 6.553, 12.802], [10.433, 0.871, 7.651], [6.603, 4.826, 8.447], [9.226, 4.899, 11.756], [10.237, 1.318, 6.096], [4.009, 4.325, 12.918], [1.986, 8.029, 15.662], [7.457, 9.918, 15.081], [1.219, 6.579, 11.323], [8.426, 7.992, 5.599], [4.151, 0.404, 10.135], [5.539, 4.941, 12.771], [3.906, 7.888, 8.005], [2.502, 6.618, 12.278], [9.047, 0.356, 5.472], [1.273, 0.52, 8.482], [5.052, 3.951, 6.626], [8.095, 9.594, 5.973], [8.754, 8.41, 8.538], [5.959, 4.498, 11.248], [3.842, 9.446, 10.728], [3.454, 1.83, 9.816], [2.573, 0.771, 5.942], [4.541, 2.48, 7.076], [5.128, 10.182, 6.106], [3.642, 3.484, 15.631], [2.527, 9.506, 15.139], [8.801, 10.5, 10.817], [6.192, 4.568, 14.216], [6.99, 4.521, 9.995], [4.952, 9.047, 11.813], [3.479, 2.776, 12.681], [3.528, 2.75, 11.076], [0.245, 5.47, 12.007], [2.347, 10.496, 7.377], [1.144, 10.068, 14.475], [4.578, 6.407, 7.856], [9.052, 2.786, 9.808], [9.573, 3.34, 11.289], [8.31, 5.409, 10.472], [9.267, 1.194, 9.807], [7.896, 7.128, 8.024], [5.435, 1.147, 6.788], [3.135, 2.264, 6.28], [9.962, 4.317, 7.068], [7.567, 0.397, 11.698], [4.354, 2.448, 8.683], [2.32, 7.533, 7.766], [6.473, 6.124, 6.098], [8.878, 5.3, 6.345], [1.109, 0.936, 5.261], [3.939, 8.382, 9.538], [0.96, 6.769, 8.242], [9.624, 3.639, 8.515], [4.681, 8.892, 6.991], [5.628, 5.337, 7.249], [1.906, 1.734, 9.327], [3.78, 10.468, 5.182], [10.212, 10.396, 11.754], [4.464, 1.675, 13.34], [0.965, 9.826, 9.512], [4.694, 5.106, 21.723], [5.948, 1.604, 23.304], [7.465, 3.198, 18.307], [4.711, 1.848, 19.634], [7.417, 5.108, 21.909], [4.694, 1.604, 21.722], [4.656, -0.145, 23.679], [2.15, 6.982, 17.567], [4.655, 6.86, 23.678], [8.886, -0.173, 19.975], [3.848, 9.38, 14.224], [6.202, 3.452, 16.75], [-0.598, 3.356, 23.67], [8.533, 6.856, 22.197], [6.398, 9.31, 19.333], [0.738, 6.661, 19.096], [5.951, 3.633, 19.564], [7.562, 6.608, 14.392], [7.629, -0.161, 18.277], [5.951, 8.602, 23.304], [6.258, 1.368, 18.435], [2.169, 1.607, 21.918], [4.697, 8.601, 21.721], [8.531, 3.356, 22.196], [-0.598, -0.145, 23.671], [9.274, 7.114, 15.143], [7.418, 8.605, 21.91], [3.462, 3.422, 20.08], [3.497, 8.564, 18.066], [3.281, 6.859, 22.208], [5.872, 6.684, 19.19], [7.098, 6.854, 23.727], [1.843, 3.356, 23.73], [0.91, 1.272, 17.902], [4.655, 3.358, 23.679], [0.61, 3.516, 19.28], [7.096, 3.356, 23.723], [0.694, 8.605, 23.304], [8.829, 6.924, 20.052], [-0.599, 6.856, 23.671], [2.951, 0.066, 16.283], [1.955, 2.728, 13.164], [4.567, 5.155, 19.606], [3.58, 1.667, 18.033], [-0.274, 1.583, 19.507], [-0.555, 5.1, 21.714], [6.73, 9.851, 16.53], [0.695, 5.104, 23.303], [5.95, 5.106, 23.304], [8.534, 4.981, 18.106], [3.726, -0.095, 19.992], [8.712, 3.296, 20.094], [8.532, -0.143, 22.198], [2.166, 8.608, 21.918], [1.842, -0.143, 23.733], [2.167, 5.108, 21.917], [-0.559, 1.604, 21.716], [7.098, -0.145, 23.726], [3.283, -0.143, 22.21], [8.769, 1.632, 18.041], [5.007, 4.98, 15.962], [-0.303, 8.577, 19.523], [4.718, 8.418, 19.628], [3.283, 3.358, 22.207], [0.606, 3.122, 15.395], [2.339, -0.109, 18.323], [3.444, 6.802, 20.131], [-0.556, 8.601, 21.716], [7.415, 1.605, 21.91], [0.696, 1.606, 23.302], [1.841, 6.856, 23.732], [-0.568, 5.091, 19.606], [8.839, 8.584, 17.887], [5.811, 0.185, 12.709], [4.93, 1.523, 15.945], [3.79, 5.42, 17.734], [3.841, 6.191, 14.888], [1.389, 5.523, 16.536], [6.714, 0.736, 14.457], [0.083, 1.533, 14.043], [0.394, 7.974, 11.383], [1.886, 3.291, 17.304], [6.639, 6.377, 16.198], [7.116, 8.62, 14.156], [8.458, 5.24, 13.097], [4.09, 7.578, 13.32], [1.866, 4.922, 14.338], [0.928, -0.252, 19.887], [9.045, 10.273, 15.234], [-0.181, 8.704, 15.855], [7.586, 6.885, 18.05], [0.893, 8.828, 17.758]]}, "notes_on_the_results": {"known_limit": "Where our DFT code holds a lanthanide's 4f shell in the core, it uses pslibrary's PAW files with an added f projector. That projector was set by agreement with VASP, so a repeat in VASP isn't wholly independent. "}, "run_times": ["melt and quench of 2 cells with the learned potential PET-MAD, 64 runs (164 atoms): 2,757 to 4,960 s each on 4 vCPUs (AMD EPYC, Intel Xeon).", "r²SCAN relaxation in our DFT code, 127 runs (164 atoms): 118 to 1,465 s each on 16 vCPUs (AMD EPYC, Intel Xeon).", "HSE06 single point in our DFT code, 4 runs (164 atoms): 840 to 1,235 s each on 16 vCPUs (Intel Xeon)."]}